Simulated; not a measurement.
{"formula": "Dy2AlGe2", "space_group": "P4/mbm", "property": "optical response and colour of a metal", "method": {"name": "r²SCAN", "program": "our DFT code", "known_error": "In our tests on 21 metals, its reflectance near 633 nm missed the measured one by 4 percentage points in the median, but by 19 to 28 in copper, TiN and AuAl₂, and in an earlier test by 38 in VN."}, "notes": ["The spectrum is that of independent particles, without local fields or spin–orbit coupling. The free electrons' damping isn't calculated, but taken as 0.1 eV. The transitions between bands are smeared by 0.1 eV, and their lifetimes, which would smooth peaks and dips, are left out.", "A reflectance is a flat surface's at normal incidence, and the colour is that of its mirror reflection in daylight. They and ε are means over polarisations. The film is free-standing and has that mean ε, and the sunlight is AM1.5G. The sphere is far smaller than the wavelength, and a value for a range is a mean over photon energy.", "The 4f electrons of Dy are held in the core, so every transition from or to them is missing.", "The lowest plasmon is taken as the first energy at which ε₁ rises through zero with an ε₂ under 2, or under 5 if that zero is sharp. The strongest peak of energy loss can lie far higher. Over 8 eV ε₁ often grazes zero, so the plasmon can be many eV wide, and another zero could have counted. Its energy hasn't been tested against measurement.", "The remaining notes are on the crystal's structure and ground state.", "Dy is calculated as trivalent, with its 4f electrons held in the core, so their moment and levels are left out. Its PAW file is pslibrary's, regenerated with an added f projector that was set by agreement with VASP."], "structure": {"cell": {"a": 6.943, "c": 4.319}, "sites": [["Dy", "4g", 0.1768, 0.6768, 0], ["Al", "2b", 0, 0, 0.5], ["Ge", "4h", 0.371, 0.871, 0.5]], "relaxed_in": "r²SCAN", "starting_structure": "a measured one from the Crystallography Open Database"}, "values": {"unscreened_plasma_energy_of_free_electrons_eV": 3.23, "least_unscreened_plasma_energy_over_polarisations_eV": 2.94, "polarisation_of_plasmon_and_onset": "along c", "lowest_plasmon_eV": 15.77, "interband_onset_eV": null, "reflectance_percent": {"450 nm": 56, "550 nm": 55, "633 nm": 54, "650 nm": 54}, "permittivity_at_633_nm": {"ε1": 12, "ε2": 27}, "interband_ε2": {"0.5 eV": 37, "0.75 eV": 27, "1 eV": 17, "1.25 eV": 18, "1.5 eV": 20, "2 eV": 26, "3 eV": 23, "5 eV": 8.3}, "colour_CIELAB": {"L*": 79, "a*": 1, "b*": -1, "C*": 1}, "sunlight_absorbed_by_an_opaque_piece_percent": 47, "daylight_through_a_10_nm_film_percent": 17, "width_of_hyperbolic_range_eV": 0.0, "absorption_of_a_small_sphere_in_water_um2_per_um3": {"400 to 700 nm": 10, "700 to 1350 nm": 4.5}, "mean_interband_ε2_from_800_to_2500_nm": 23}, "ground_state": {"method": "r²SCAN", "program": "our DFT code", "energy_above_hull_meV_per_atom": 18, "magnetic_order_without_4f_moments": "none"}, "notes_on_the_results": {"notes": ["The free electrons' plasma energy is 3.23 eV (2.9 across c and 3.7 along c). The plasmon is given for light polarised along c, where the crystal conducts best. That polarisation's ε₁ first rises through zero at 1.08 eV, but with an ε₂ of 15 that is too damped to count as a plasmon. The lowest zero that is sharp, or has little loss, is the plasmon at 15.77 eV.", "Up to 8 eV, the mean ε₂ of the transitions between bands has a local peak of 27 at 2.8 eV. For light polarised along c, the ε₂ of the transitions between bands is already over 1 at 0.3 eV, the lowest energy that is looked at, so no onset is given. A clear window, in which it stays under 1 just above the plasmon, is looked for only where the plasmon lies under 5 eV.", "The absorption of a small sphere of it in water has no strong, clear peak between 0.5 and 5 eV, but rises to 61 μm² per μm³ by 5 eV. The sphere's plasmon needs ε₁ near −3.5 and a small ε₂.", "From 3.02 eV to 4.72 eV, ε₁ is negative for one polarisation and positive for another, and that is the widest of several such stretches. But to count as hyperbolic it has to be larger in size than ε₂ in both, and no such range is 0.05 eV wide. Within that stretch it comes nearest at 3.28 eV, where ε is −7.8 + 22i across c and 3.3 + 11i along c."]}, "run_times": {"this_property": ["Our DFT code, r²SCAN single point with independent-particle optics (10 atoms, 300 k-points, 80 empty bands): 15 min on 4 vCPUs (AMD EPYC)."]}}